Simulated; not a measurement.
{"formula": "HfPd5Si", "space_group": "P4/mmm", "property": "phonon spectrum", "method": {"name": "harmonic phonons by finite displacements in r²SCAN", "program": "The DFT code for the forces and phonopy 4.13 for the interpolation, with our own scripts for the force constants and sums", "known_error": "In our tests on crystals that r²SCAN makes metals without moments, the entropy at 298 K was typically 2% from the measured one and at worst 13% too low (13 crystals), the highest optical frequency at Γ, without any longitudinal shift, typically 4% and at worst 14% (14), and the zone's boundary wasn't tested."}, "notes": ["The force constants are from frozen waves at 7 distinct wavevectors, on a superlattice that is at least 11 Å across.", "The electrons are smeared by 0.15 eV, which weakens any anomaly that comes from the Fermi surface.", "The sums over the modes are given whether or not the crystal survives to each temperature, and leave out anharmonicity, thermal expansion and the electrons' part.", "The k-points can move a metal's low modes far: in our tests a denser mesh raised one by half in one metal, and made a large imaginary one real in another.", "An instability that the Fermi surface causes between the calculated wavevectors could be missed, as could a weak one to a uniform strain.", "The Debye temperature is that of a Debye spectrum with the same mean frequency, and can lie far from the usual one, which rests on the sound waves.", "The dispersion's lines are in the reciprocal axes of the conventional cell, and run from Γ up to the wave that doubles the primitive cell. A point with * is interpolated, which is least sure for the lowest branches, and can make a real mode imaginary.", "The values leave out spin–orbit coupling."], "structure": {"cell": {"a": 3.98, "c": 6.868}, "sites": [["Hf", "1a", 0, 0, 0], ["Pd", "1c", 0.5, 0.5, 0], ["Pd", "4i", 0, 0.5, 0.2904], ["Si", "1d", 0.5, 0.5, 0.5]], "relaxed_in": "r²SCAN", "starting_structure": "a calculated one from the Alexandria database"}, "values": {"has_imaginary_modes": false, "highest_frequency_cm-1": 364, "optical_frequencies_at_gamma_cm-1": [106, 106, 117, 117, 133, 138, 147, 147, 168, 182, 189, 190, 190, 204, 204, 326, 326, 345], "frequencies_at_zone_boundary_cm-1": {"Z": [48, 48, 81, 81, 106, 122, 129, 129, 138, 147, 147, 148, 168, 185, 185, 203, 210, 210, 325, 325, 364], "A": [86, 88, 93, 99, 99, 109, 109, 130, 137, 150, 160, 162, 162, 178, 178, 189, 190, 237, 330, 340, 340], "M": [87, 89, 93, 97, 97, 121, 126, 126, 131, 135, 135, 136, 185, 189, 190, 190, 192, 228, 331, 336, 336], "R": [91, 102, 103, 107, 129, 131, 139, 141, 146, 148, 150, 150, 163, 168, 180, 187, 190, 203, 319, 326, 327], "X": [91, 102, 104, 111, 125, 131, 133, 136, 143, 145, 150, 153, 169, 174, 176, 189, 191, 192, 319, 324, 327]}, "dispersion_cm-1": {"(ζ, 0, 0)": {"ζ = 0": [0, 0, 0, 106, 106, 117, 117, 133, 138, 147, 147, 168, 182, 189, 190, 190, 204, 204, 326, 326, 345], "ζ = 1/8*": [27, 30, 51, 109, 110, 119, 122, 131, 138, 144, 147, 169, 176, 186, 188, 196, 201, 202, 326, 327, 341], "ζ = 1/4*": [53, 58, 93, 116, 122, 122, 124, 130, 138, 139, 147, 168, 175, 177, 183, 193, 197, 202, 324, 328, 333], "ζ = 3/8*": [76, 85, 113, 119, 120, 124, 131, 136, 139, 143, 148, 162, 172, 174, 179, 182, 193, 200, 321, 326, 328], "ζ = 1/2": [91, 102, 104, 111, 125, 131, 133, 136, 143, 145, 150, 153, 169, 174, 176, 189, 191, 192, 319, 324, 327]}, "(ζ, ζ, 0)": {"ζ = 0": [0, 0, 0, 106, 106, 117, 117, 133, 138, 147, 147, 168, 182, 189, 190, 190, 204, 204, 326, 326, 345], "ζ = 1/8*": [31, 38, 75, 105, 119, 120, 125, 130, 137, 142, 147, 168, 174, 184, 188, 194, 201, 204, 325, 328, 338], "ζ = 1/4*": [59, 74, 103, 116, 121, 122, 132, 136, 138, 139, 153, 158, 167, 176, 176, 187, 201, 211, 326, 328, 333], "ζ = 3/8*": [81, 92, 97, 108, 109, 123, 126, 129, 133, 135, 140, 144, 181, 184, 185, 188, 194, 221, 328, 332, 335], "ζ = 1/2": [87, 89, 93, 97, 97, 121, 126, 126, 131, 135, 135, 136, 185, 189, 190, 190, 192, 228, 331, 336, 336]}, "(0, 0, ζ)": {"ζ = 0": [0, 0, 0, 106, 106, 117, 117, 133, 138, 147, 147, 168, 182, 189, 190, 190, 204, 204, 326, 326, 345], "ζ = 1/8*": [16, 16, 31, 102, 102, 120, 120, 134, 138, 147, 147, 168, 174, 189, 189, 194, 205, 205, 326, 326, 348], "ζ = 1/4*": [30, 30, 61, 94, 94, 125, 125, 137, 138, 147, 147, 161, 168, 187, 187, 199, 207, 207, 326, 326, 355], "ζ = 3/8*": [42, 42, 85, 85, 88, 128, 128, 133, 138, 147, 147, 149, 168, 185, 185, 202, 209, 209, 325, 325, 361], "ζ = 1/2": [48, 48, 81, 81, 106, 122, 129, 129, 138, 147, 147, 148, 168, 185, 185, 203, 210, 210, 325, 325, 364]}}, "density_of_states": {"bin_width_cm-1": 20, "percent_of_modes": [0, 0, 2, 3, 8, 11, 17, 12, 13, 14, 5, 1, 0, 0, 0, 0, 13, 1, 0]}, "mean_frequency_cm-1": 169, "mean_frequency_by_element_cm-1": {"Hf": 114, "Pd": 153, "Si": 307}, "debye_temperature_of_the_mean_frequency_K": 325, "widest_gap_cm-1": 82, "branch_groups": [{"branches": 18, "range_cm-1": [0, 237], "kinetic_energy_percent": {"Pd": 81, "Hf": 17}}, {"branches": 3, "range_cm-1": [319, 364], "kinetic_energy_percent": {"Si": 87, "Pd": 13}}], "zero_point_energy_meV_per_atom": 31.5, "vibrational_free_energy_meV_per_atom": {"50 K": 31, "100 K": 28, "200 K": 9, "298 K": -20, "600 K": -153, "1000 K": -388}, "vibrational_entropy_J_per_K_mol_atoms": {"50 K": 2.8, "100 K": 10.7, "200 K": 24.0, "298 K": 33.1, "600 K": 49.9, "1000 K": 62.5}, "isochoric_heat_capacity_J_per_K_mol_atoms": {"50 K": 6.9, "100 K": 15.8, "200 K": 21.8, "298 K": 23.4, "600 K": 24.5, "1000 K": 24.8}, "isochoric_specific_heat_at_298_K_J_per_g_K": 0.222, "mean_on_site_force_constant_N_per_m": {"Hf": 148, "Pd": 161, "Si": 163}, "rms_displacement_along_one_axis_at_298_K_Å": {"Hf": 0.067, "Pd": 0.067, "Si": 0.07}, "rms_displacement_along_one_axis_at_0_K_Å": {"Hf": 0.03, "Pd": 0.034, "Si": 0.047}, "rms_displacement_by_axis_at_298_K_Å": {"Hf": {"c": 0.069, "perpendicular to c": 0.066}, "Pd": {"c": 0.066, "perpendicular to c": 0.068}, "Si": {"c": 0.072, "perpendicular to c": 0.069}}}, "ground_state": {"method": "r²SCAN", "program": "dft", "energy_above_hull_meV_per_atom": 0, "magnetic_order": "none"}, "notes_on_the_results": {"notes": ["The zone's boundary is listed only where a wave doubles the cell. The softest mode there has 61% of its kinetic energy on Pd and 39% on Hf, and moves the atoms mostly perpendicular to c. Hf moves furthest."]}, "run_times": {"this_property": ["r²SCAN single point (7 atoms, 1,024 k-points): 35 s on 4 vCPUs (Intel Xeon).", "r²SCAN single point, 31 runs: from 33 s (7 atoms, 1,024 k-points) to 4.3 min (28 atoms, 256 k-points) on 16 vCPUs, summing to 54 min.", "phonopy, phonon spectrum and thermal properties from given force constants (7 atoms): 1 s on 4 vCPUs (AMD EPYC).", "phonopy, phonon density of states from given force constants (7 atoms): 1 s on 4 vCPUs (AMD EPYC).", "phonopy, phonon dispersion from given force constants (7 atoms): 1 s on 4 vCPUs (AMD EPYC).", "Together these used 14 vCPU-hours."]}}